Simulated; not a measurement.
{"series": "Adatoms at a close-packed step of Pt(100)", "what_changes": "the adatom", "about": "These values are gathered from the members' own records, and the series may have further members that aren't given here. A pair of members is compared in the methods that have both. The methods disagree on it if two put it in opposite orders, each by more than any stated margin, and it's otherwise too close to tell if one is within that margin. Signs are counted likewise. A percentage is null where the mean size is within the margin. Agreement between methods doesn't show that they're right.", "quantities": [{"quantity": "barrier for hopping along the step's foot, in eV", "methods_and_checks": ["Plane-wave PAW in the DFT code. Sites and paths were searched on a learned potential that was corrected to each member's first method, and were converged in every semilocal one, while any hybrid's values are single points. The steps lie only four to six rows apart, and wider terraces weren't tried. That, the slab's thinness and its k-mesh can each move a small value by a large part of itself. A barrier for hopping is the highest saddle on the lowest route that was found from the adatom's lowest site to a copy of it, less that site's energy. Against 5 measured barriers along steps, r²SCAN+rVV10's median error is 35% (0.27 eV), and against 10 measured Ehrlich–Schwoebel barriers it is 0.15 eV (120% of their mean size), with 0.68 eV the worst. PBEsol's are 39% and 136%, and RPBE's 30% and 98%. Always guessing the median measured value would err by 18% and 0.05 eV (44%), so both miss our marks. It was noticed afterwards that one measured descent probably counts from a trap at the step's brink. Counted so, r²SCAN+rVV10's median error falls to 0.10 eV (85%), which still misses. Real steps have kinks, at which descent can be easier."], "members": [{"member": "Mg", "note": "Its own record lists a doubt.", "r²SCAN+rVV10": 0.467, "PBEsol": 0.454, "RPBE": 0.432}, {"member": "Al", "note": "Its own record lists a doubt.", "r²SCAN+rVV10": 0.793, "PBEsol": 0.785, "RPBE": 0.738}, {"member": "Ti", "note": "Its own record lists a doubt, and the adatom is only metastable on the surface.", "r²SCAN+rVV10": 0.953, "PBEsol": 0.962, "RPBE": 0.874}, {"member": "Cr", "note": "Its own record lists a doubt.", "r²SCAN+rVV10": 0.574, "PBEsol": 0.75, "RPBE": 0.609}, {"member": "Mn", "note": "Its own record lists a doubt.", "r²SCAN+rVV10": 0.572, "PBEsol": 0.65, "RPBE": 0.547}, {"member": "Fe", "note": "Its own record lists a doubt.", "r²SCAN+rVV10": 0.815, "PBEsol": 0.863, "RPBE": 0.75}, {"member": "Co", "note": "Its own record lists a doubt.", "r²SCAN+rVV10": 0.692, "PBEsol": 0.841, "RPBE": 0.695}, {"member": "Ni", "note": "Its own record lists a doubt.", "r²SCAN+rVV10": 0.656, "PBEsol": 0.757, "RPBE": 0.623}, {"member": "Cu", "note": "Its own record lists a doubt.", "r²SCAN+rVV10": 0.589, "PBEsol": 0.609, "RPBE": 0.49}, {"member": "Zr", "note": "Its own record lists a doubt, and the adatom is only metastable on the surface.", "r²SCAN+rVV10": 0.829, "PBEsol": 0.844, "RPBE": 0.777}, {"member": "Nb", "note": "Its own record lists a doubt, and the adatom is only metastable on the surface.", "r²SCAN+rVV10": 1.047, "PBEsol": 1.059, "RPBE": 0.962}, {"member": "Ru", "note": "Its own record lists a doubt.", "r²SCAN+rVV10": 0.832, "PBEsol": 0.952, "RPBE": 0.799}, {"member": "Rh", "note": "Its own record lists a doubt.", "r²SCAN+rVV10": 0.744, "PBEsol": 0.84, "RPBE": 0.695}, {"member": "Pd", "note": "Its own record lists a doubt.", "r²SCAN+rVV10": 0.539, "PBEsol": 0.587, "RPBE": 0.455}, {"member": "Ag", "note": "Its own record lists a doubt.", "r²SCAN+rVV10": 0.345, "PBEsol": 0.372, "RPBE": 0.264}, {"member": "In", "note": "Its own record lists a doubt.", "r²SCAN+rVV10": 0.42, "PBEsol": 0.419, "RPBE": 0.326}, {"member": "Sn", "note": "Its own record lists a doubt.", "r²SCAN+rVV10": 0.491, "PBEsol": 0.482, "RPBE": 0.414}, {"member": "Sb", "note": "Its own record lists a doubt.", "r²SCAN+rVV10": 0.659, "PBEsol": 0.64, "RPBE": 0.594}, {"member": "Hf", "note": "Its own record lists a doubt, and the adatom is only metastable on the surface.", "r²SCAN+rVV10": 0.884, "PBEsol": 0.885, "RPBE": 0.809}, {"member": "Ta", "note": "Its own record lists a doubt, and the adatom is only metastable on the surface.", "r²SCAN+rVV10": 1.1, "PBEsol": 1.1, "RPBE": 1.005}, {"member": "W", "note": "Its own record lists a doubt, and the adatom is only metastable on the surface.", "r²SCAN+rVV10": 1.196, "PBEsol": 1.2, "RPBE": 1.099}, {"member": "Ir", "note": "Its own record lists a doubt, and the adatom is only metastable on the surface.", "r²SCAN+rVV10": 0.971, "PBEsol": 1.013, "RPBE": 0.88}, {"member": "Pt", "note": "Its own record lists a doubt.", "r²SCAN+rVV10": 0.721, "PBEsol": 0.759, "RPBE": 0.632}, {"member": "Au", "note": "Its own record lists a doubt.", "r²SCAN+rVV10": 0.423, "PBEsol": 0.458, "RPBE": 0.331}, {"member": "Bi", "note": "Its own record lists a doubt.", "r²SCAN+rVV10": 0.522, "PBEsol": 0.509, "RPBE": 0.467}], "agreement": {"margin": 0.02, "all methods": {"on_each_member's_sign": {"agree": 25, "disagree": 0}, "on_each_pair's_order": {"agree": 274, "disagree": 5, "too_close_to_tell": 21}}, "PBEsol against r²SCAN+rVV10": {"on_each_member's_sign": {"agree": 25, "disagree": 0}, "on_each_pair's_order": {"agree": 276, "disagree": 5, "too_close_to_tell": 19}, "mean_difference": 0.0382, "mean_absolute_difference_as_percent_of_the_mean_size": 6.1, "mean_absolute_difference_in_changes_between_members_as_percent_of_their_mean_size": 21.9}, "RPBE against r²SCAN+rVV10": {"on_each_member's_sign": {"agree": 25, "disagree": 0}, "on_each_pair's_order": {"agree": 282, "disagree": 1, "too_close_to_tell": 17}, "mean_difference": -0.0627, "mean_absolute_difference_as_percent_of_the_mean_size": 9.2, "mean_absolute_difference_in_changes_between_members_as_percent_of_their_mean_size": 13.8}}}, {"quantity": "Ehrlich–Schwoebel barrier, by a hop, in eV", "methods_and_checks": ["Plane-wave PAW in the DFT code. Sites and paths were searched on a learned potential that was corrected to each member's first method, and were converged in every semilocal one, while any hybrid's values are single points. The steps lie only four to six rows apart, and wider terraces weren't tried. That, the slab's thinness and its k-mesh can each move a small value by a large part of itself. An Ehrlich–Schwoebel barrier is the descent's saddle less that of the terrace's hop. Against 5 measured barriers along steps, r²SCAN+rVV10's median error is 35% (0.27 eV), and against 10 measured Ehrlich–Schwoebel barriers it is 0.15 eV (120% of their mean size), with 0.68 eV the worst. PBEsol's are 39% and 136%, and RPBE's 30% and 98%. Always guessing the median measured value would err by 18% and 0.05 eV (44%), so both miss our marks. It was noticed afterwards that one measured descent probably counts from a trap at the step's brink. Counted so, r²SCAN+rVV10's median error falls to 0.10 eV (85%), which still misses. Real steps have kinks, at which descent can be easier."], "members": [{"member": "Mg", "note": "Its own record lists a doubt.", "r²SCAN+rVV10": 0.293, "PBEsol": 0.285, "RPBE": 0.222}, {"member": "Al", "note": "Its own record lists a doubt.", "r²SCAN+rVV10": 0.198, "PBEsol": 0.195, "RPBE": 0.14}, {"member": "Ti", "note": "Its own record lists a doubt, and the adatom is only metastable on the surface.", "r²SCAN+rVV10": 0.503, "PBEsol": 0.485, "RPBE": 0.418}, {"member": "Mn", "note": "Its own record lists a doubt.", "r²SCAN+rVV10": 0.264, "PBEsol": 0.237, "RPBE": 0.178}, {"member": "Fe", "note": "Its own record lists a doubt.", "r²SCAN+rVV10": 0.209, "PBEsol": 0.193, "RPBE": 0.128}, {"member": "Co", "note": "Its own record lists a doubt.", "r²SCAN+rVV10": 0.223, "PBEsol": 0.122, "RPBE": 0.098}, {"member": "Ni", "note": "Its own record lists a doubt.", "r²SCAN+rVV10": 0.173, "PBEsol": 0.139, "RPBE": 0.071}, {"member": "Cu", "note": "Its own record lists a doubt.", "r²SCAN+rVV10": 0.129, "PBEsol": 0.098, "RPBE": 0.039}, {"member": "Zr", "note": "Its own record lists a doubt, and the adatom is only metastable on the surface.", "r²SCAN+rVV10": 0.707, "PBEsol": 0.679, "RPBE": 0.588}, {"member": "Nb", "note": "Its own record lists a doubt, and the adatom is only metastable on the surface.", "r²SCAN+rVV10": 0.549, "PBEsol": 0.604, "RPBE": 0.507}, {"member": "Ru", "note": "Its own record lists a doubt.", "r²SCAN+rVV10": 0.175, "PBEsol": 0.189, "RPBE": 0.09}, {"member": "Rh", "note": "Its own record lists a doubt.", "r²SCAN+rVV10": 0.185, "PBEsol": 0.209, "RPBE": 0.109}, {"member": "Pd", "note": "Its own record lists a doubt.", "r²SCAN+rVV10": 0.199, "PBEsol": 0.158, "RPBE": 0.081}, {"member": "Ag", "note": "Its own record lists a doubt.", "r²SCAN+rVV10": 0.149, "PBEsol": 0.098, "RPBE": 0.039}, {"member": "In", "note": "Its own record lists a doubt.", "r²SCAN+rVV10": 0.204, "PBEsol": 0.17, "RPBE": 0.114}, {"member": "Sn", "note": "Its own record lists a doubt.", "r²SCAN+rVV10": 0.268, "PBEsol": 0.241, "RPBE": 0.185}, {"member": "Sb", "note": "Its own record lists a doubt.", "r²SCAN+rVV10": 0.186, "PBEsol": 0.176, "RPBE": 0.112}, {"member": "Hf", "note": "Its own record lists a doubt, and the adatom is only metastable on the surface.", "r²SCAN+rVV10": 0.711, "PBEsol": 0.664, "RPBE": 0.574}, {"member": "Ta", "note": "Its own record lists a doubt, and the adatom is only metastable on the surface.", "r²SCAN+rVV10": 0.544, "PBEsol": 0.606, "RPBE": 0.479}, {"member": "Ir", "note": "Its own record lists a doubt, and the adatom is only metastable on the surface.", "r²SCAN+rVV10": -0.016, "PBEsol": 0.102, "RPBE": -0.034}, {"member": "Pt", "note": "Its own record lists a doubt.", "r²SCAN+rVV10": 0.113, "PBEsol": 0.072, "RPBE": -0.01}, {"member": "Au", "note": "Its own record lists a doubt.", "r²SCAN+rVV10": 0.006, "PBEsol": -0.038, "RPBE": -0.09}, {"member": "Bi", "note": "Its own record lists a doubt.", "r²SCAN+rVV10": 0.24, "PBEsol": 0.22, "RPBE": 0.151}], "agreement": {"margin": 0.02, "all methods": {"on_each_member's_sign": {"agree": 20, "disagree": 1, "too_close_to_tell": 2}, "on_each_pair's_order": {"agree": 206, "disagree": 8, "too_close_to_tell": 39}}, "PBEsol against r²SCAN+rVV10": {"on_each_member's_sign": {"agree": 21, "disagree": 0, "too_close_to_tell": 2}, "on_each_pair's_order": {"agree": 207, "disagree": 8, "too_close_to_tell": 38}, "mean_difference": -0.0134, "mean_absolute_difference_as_percent_of_the_mean_size": 13.7, "mean_absolute_difference_in_changes_between_members_as_percent_of_their_mean_size": 22.3}, "RPBE against r²SCAN+rVV10": {"on_each_member's_sign": {"agree": 20, "disagree": 0, "too_close_to_tell": 3}, "on_each_pair's_order": {"agree": 216, "disagree": 2, "too_close_to_tell": 35}, "mean_difference": -0.088, "mean_absolute_difference_as_percent_of_the_mean_size": 32.4, "mean_absolute_difference_in_changes_between_members_as_percent_of_their_mean_size": 14.8}}}, {"quantity": "Ehrlich–Schwoebel barrier, by exchange, in eV", "methods_and_checks": ["Plane-wave PAW in the DFT code. Sites and paths were searched on a learned potential that was corrected to each member's first method, and were converged in every semilocal one, while any hybrid's values are single points. The steps lie only four to six rows apart, and wider terraces weren't tried. That, the slab's thinness and its k-mesh can each move a small value by a large part of itself. An Ehrlich–Schwoebel barrier is the descent's saddle less that of the terrace's hop. Against 5 measured barriers along steps, r²SCAN+rVV10's median error is 35% (0.27 eV), and against 10 measured Ehrlich–Schwoebel barriers it is 0.15 eV (120% of their mean size), with 0.68 eV the worst. PBEsol's are 39% and 136%, and RPBE's 30% and 98%. Always guessing the median measured value would err by 18% and 0.05 eV (44%), so both miss our marks. It was noticed afterwards that one measured descent probably counts from a trap at the step's brink. Counted so, r²SCAN+rVV10's median error falls to 0.10 eV (85%), which still misses. Real steps have kinks, at which descent can be easier."], "members": [{"member": "Mg", "note": "Its own record lists a doubt.", "r²SCAN+rVV10": 0.473, "PBEsol": 0.592, "RPBE": 0.266}, {"member": "Al", "note": "Its own record lists a doubt.", "r²SCAN+rVV10": -0.521, "PBEsol": -0.434, "RPBE": -0.614}, {"member": "Ti", "note": "Its own record lists a doubt, and the adatom is only metastable on the surface.", "r²SCAN+rVV10": -0.688, "PBEsol": -0.604, "RPBE": -0.741}, {"member": "Mn", "note": "Its own record lists a doubt.", "r²SCAN+rVV10": 0.173, "PBEsol": 0.102, "RPBE": -0.018}, {"member": "Fe", "note": "Its own record lists a doubt.", "r²SCAN+rVV10": -0.347, "PBEsol": -0.236, "RPBE": -0.368}, {"member": "Co", "note": "Its own record lists a doubt.", "r²SCAN+rVV10": -0.031, "PBEsol": -0.22, "RPBE": -0.222}, {"member": "Ni", "note": "Its own record lists a doubt.", "r²SCAN+rVV10": 0.016, "PBEsol": 0.037, "RPBE": -0.051}, {"member": "Cu", "note": "Its own record lists a doubt.", "r²SCAN+rVV10": 0.366, "PBEsol": 0.467, "RPBE": 0.371}, {"member": "Zr", "note": "Its own record lists a doubt, and the adatom is only metastable on the surface.", "r²SCAN+rVV10": -0.578, "PBEsol": -0.543, "RPBE": -0.659}, {"member": "Nb", "note": "Its own record lists a doubt, and the adatom is only metastable on the surface.", "r²SCAN+rVV10": -1.31, "PBEsol": -1.258, "RPBE": -1.31}, {"member": "Ru", "note": "Its own record lists a doubt.", "r²SCAN+rVV10": -0.453, "PBEsol": -0.758, "RPBE": -0.614}, {"member": "Rh", "note": "Its own record lists a doubt.", "r²SCAN+rVV10": -0.249, "PBEsol": -0.359, "RPBE": -0.271}, {"member": "Pd", "note": "Its own record lists a doubt.", "r²SCAN+rVV10": 0.321, "PBEsol": 0.345, "RPBE": 0.365}, {"member": "In", "note": "Its own record lists a doubt.", "r²SCAN+rVV10": 0.395, "PBEsol": 0.498, "RPBE": 0.443}, {"member": "Sn", "note": "Its own record lists a doubt.", "r²SCAN+rVV10": 0.308, "PBEsol": 0.365, "RPBE": 0.298}, {"member": "Sb", "note": "Its own record lists a doubt.", "r²SCAN+rVV10": 0.296, "PBEsol": 0.333, "RPBE": 0.255}, {"member": "Hf", "note": "Its own record lists a doubt, and the adatom is only metastable on the surface.", "r²SCAN+rVV10": -0.804, "PBEsol": -0.712, "RPBE": -0.827}, {"member": "Ta", "note": "Its own record lists a doubt, and the adatom is only metastable on the surface.", "r²SCAN+rVV10": -1.627, "PBEsol": -1.567, "RPBE": -1.557}, {"member": "Ir", "note": "Its own record lists a doubt, and the adatom is only metastable on the surface.", "r²SCAN+rVV10": -0.892, "PBEsol": -0.908, "RPBE": -0.822}, {"member": "Pt", "note": "Its own record lists a doubt.", "r²SCAN+rVV10": -0.193, "PBEsol": -0.183, "RPBE": -0.087}, {"member": "Au", "note": "Its own record lists a doubt.", "r²SCAN+rVV10": 0.563, "PBEsol": 0.618, "RPBE": 0.638}, {"member": "Bi", "note": "Its own record lists a doubt.", "r²SCAN+rVV10": 0.452, "PBEsol": 0.513, "RPBE": 0.388}], "agreement": {"margin": 0.02, "all methods": {"on_each_member's_sign": {"agree": 20, "disagree": 1, "too_close_to_tell": 1}, "on_each_pair's_order": {"agree": 211, "disagree": 12, "too_close_to_tell": 8}}, "PBEsol against r²SCAN+rVV10": {"on_each_member's_sign": {"agree": 21, "disagree": 0, "too_close_to_tell": 1}, "on_each_pair's_order": {"agree": 220, "disagree": 6, "too_close_to_tell": 5}, "mean_difference": 0.019, "mean_absolute_difference_as_percent_of_the_mean_size": 16.3, "mean_absolute_difference_in_changes_between_members_as_percent_of_their_mean_size": 15.0}, "RPBE against r²SCAN+rVV10": {"on_each_member's_sign": {"agree": 20, "disagree": 0, "too_close_to_tell": 2}, "on_each_pair's_order": {"agree": 217, "disagree": 7, "too_close_to_tell": 7}, "mean_difference": -0.0367, "mean_absolute_difference_as_percent_of_the_mean_size": 14.9, "mean_absolute_difference_in_changes_between_members_as_percent_of_their_mean_size": 15.0}}}, {"quantity": "energy at the step's foot, from the terrace, in eV", "methods_and_checks": ["Plane-wave PAW in the DFT code. Sites and paths were searched on a learned potential that was corrected to each member's first method, and were converged in every semilocal one, while any hybrid's values are single points. The steps lie only four to six rows apart, and wider terraces weren't tried. That, the slab's thinness and its k-mesh can each move a small value by a large part of itself. It is negative where the step's foot binds the adatom more strongly than the terrace does. It wasn't checked against measurements."], "members": [{"member": "Mg", "note": "Its own record lists a doubt.", "r²SCAN+rVV10": -0.332, "PBEsol": -0.326, "RPBE": -0.291}, {"member": "Al", "note": "Its own record lists a doubt.", "r²SCAN+rVV10": -0.19, "PBEsol": -0.194, "RPBE": -0.151}, {"member": "Ti", "note": "Its own record lists a doubt, and the adatom is only metastable on the surface.", "r²SCAN+rVV10": -0.346, "PBEsol": -0.336, "RPBE": -0.288}, {"member": "Mn", "note": "Its own record lists a doubt.", "r²SCAN+rVV10": -0.28, "PBEsol": -0.252, "RPBE": -0.205}, {"member": "Fe", "note": "Its own record lists a doubt.", "r²SCAN+rVV10": -0.192, "PBEsol": -0.192, "RPBE": -0.143}, {"member": "Co", "note": "Its own record lists a doubt.", "r²SCAN+rVV10": -0.166, "PBEsol": -0.189, "RPBE": -0.131}, {"member": "Ni", "note": "Its own record lists a doubt.", "r²SCAN+rVV10": -0.219, "PBEsol": -0.172, "RPBE": -0.115}, {"member": "Cu", "note": "Its own record lists a doubt.", "r²SCAN+rVV10": -0.137, "PBEsol": -0.133, "RPBE": -0.077}, {"member": "Zr", "note": "Its own record lists a doubt, and the adatom is only metastable on the surface.", "r²SCAN+rVV10": -0.503, "PBEsol": -0.486, "RPBE": -0.41}, {"member": "Nb", "note": "Its own record lists a doubt, and the adatom is only metastable on the surface.", "r²SCAN+rVV10": -0.426, "PBEsol": -0.428, "RPBE": -0.356}, {"member": "Mo", "note": "Its own record lists a doubt, and the adatom is only metastable on the surface.", "r²SCAN+rVV10": -0.293, "PBEsol": -0.388, "RPBE": -0.253}, {"member": "Ru", "note": "Its own record lists a doubt.", "r²SCAN+rVV10": -0.205, "PBEsol": -0.282, "RPBE": -0.156}, {"member": "Rh", "note": "Its own record lists a doubt.", "r²SCAN+rVV10": -0.215, "PBEsol": -0.246, "RPBE": -0.116}, {"member": "Pd", "note": "Its own record lists a doubt.", "r²SCAN+rVV10": -0.138, "PBEsol": -0.154, "RPBE": -0.044}, {"member": "Ag", "note": "Its own record lists a doubt.", "r²SCAN+rVV10": -0.198, "PBEsol": -0.174, "RPBE": -0.097}, {"member": "In", "note": "Its own record lists a doubt.", "r²SCAN+rVV10": -0.255, "PBEsol": -0.226, "RPBE": -0.147}, {"member": "Sn", "note": "Its own record lists a doubt.", "r²SCAN+rVV10": -0.105, "PBEsol": -0.101, "RPBE": -0.027}, {"member": "Sb", "note": "Its own record lists a doubt.", "r²SCAN+rVV10": 0.088, "PBEsol": 0.073, "RPBE": 0.143}, {"member": "Hf", "note": "Its own record lists a doubt, and the adatom is only metastable on the surface.", "r²SCAN+rVV10": -0.527, "PBEsol": -0.49, "RPBE": -0.425}, {"member": "Ta", "note": "Its own record lists a doubt, and the adatom is only metastable on the surface.", "r²SCAN+rVV10": -0.512, "PBEsol": -0.488, "RPBE": -0.432}, {"member": "Ir", "note": "Its own record lists a doubt, and the adatom is only metastable on the surface.", "r²SCAN+rVV10": -0.248, "PBEsol": -0.336, "RPBE": -0.195}, {"member": "Pt", "note": "Its own record lists a doubt.", "r²SCAN+rVV10": -0.17, "PBEsol": -0.191, "RPBE": -0.058}, {"member": "Au", "note": "Its own record lists a doubt.", "r²SCAN+rVV10": -0.117, "PBEsol": -0.114, "RPBE": -0.01}, {"member": "Bi", "note": "Its own record lists a doubt.", "r²SCAN+rVV10": 0.032, "PBEsol": 0.021, "RPBE": 0.093}], "agreement": {"margin": 0.02, "all methods": {"on_each_member's_sign": {"agree": 23, "disagree": 0, "too_close_to_tell": 1}, "on_each_pair's_order": {"agree": 224, "disagree": 11, "too_close_to_tell": 41}}, "PBEsol against r²SCAN+rVV10": {"on_each_member's_sign": {"agree": 24, "disagree": 0}, "on_each_pair's_order": {"agree": 234, "disagree": 6, "too_close_to_tell": 36}, "mean_difference": -0.00625, "mean_absolute_difference_as_percent_of_the_mean_size": 10.5, "mean_absolute_difference_in_changes_between_members_as_percent_of_their_mean_size": 23.2}, "RPBE against r²SCAN+rVV10": {"on_each_member's_sign": {"agree": 23, "disagree": 0, "too_close_to_tell": 1}, "on_each_pair's_order": {"agree": 236, "disagree": 5, "too_close_to_tell": 35}, "mean_difference": 0.0735, "mean_absolute_difference_as_percent_of_the_mean_size": 29.9, "mean_absolute_difference_in_changes_between_members_as_percent_of_their_mean_size": 17.6}}}, {"quantity": "adsorption energy at the step's foot, in eV", "methods_and_checks": ["Plane-wave PAW in the DFT code. Sites and paths were searched on a learned potential that was corrected to each member's first method, and were converged in every semilocal one, while any hybrid's values are single points. The steps lie only four to six rows apart, and wider terraces weren't tried. That, the slab's thinness and its k-mesh can each move a small value by a large part of itself. An adsorption energy is from the clean slab and the free atom, and is negative where the atom binds. Against 26 measured adsorption energies of metal atoms, nearly all on metals, r²SCAN+rVV10's median error is 26% (0.53 eV; always guessing the measured median gives 15%), and it binds too strongly in 21. That misses our mark of 10%."], "members": [{"member": "Mg", "note": "Its own record lists a doubt.", "r²SCAN+rVV10": -4.401, "PBEsol": -4.164, "RPBE": -3.443}, {"member": "Al", "note": "Its own record lists a doubt.", "r²SCAN+rVV10": -6.464, "PBEsol": -6.369, "RPBE": -5.469}, {"member": "Ti", "note": "Its own record lists a doubt, and the adatom is only metastable on the surface.", "r²SCAN+rVV10": -7.918, "PBEsol": -8.627, "RPBE": -7.386}, {"member": "Cr", "note": "Its own record lists a doubt.", "r²SCAN+rVV10": -4.579, "PBEsol": -4.956, "RPBE": -3.953}, {"member": "Mn", "note": "Its own record lists a doubt.", "r²SCAN+rVV10": -5.201, "PBEsol": -5.345, "RPBE": -4.297}, {"member": "Fe", "note": "Its own record lists a doubt.", "r²SCAN+rVV10": -5.705, "PBEsol": -5.971, "RPBE": -4.723}, {"member": "Co", "note": "Its own record lists a doubt.", "r²SCAN+rVV10": -5.138, "PBEsol": -5.501, "RPBE": -4.213}, {"member": "Ni", "note": "Its own record lists a doubt.", "r²SCAN+rVV10": -4.971, "PBEsol": -5.272, "RPBE": -4.032}, {"member": "Cu", "note": "Its own record lists a doubt.", "r²SCAN+rVV10": -4.445, "PBEsol": -4.348, "RPBE": -3.319}, {"member": "Zr", "note": "Its own record lists a doubt, and the adatom is only metastable on the surface.", "r²SCAN+rVV10": -9.565, "PBEsol": -10.1, "RPBE": -8.712}, {"member": "Nb", "note": "Its own record lists a doubt, and the adatom is only metastable on the surface.", "r²SCAN+rVV10": -8.601, "PBEsol": -9.282, "RPBE": -7.864}, {"member": "Mo", "note": "Its own record lists a doubt, and the adatom is only metastable on the surface.", "r²SCAN+rVV10": -6.024, "PBEsol": -6.947, "RPBE": -5.471}, {"member": "Ru", "note": "Its own record lists a doubt.", "r²SCAN+rVV10": -5.906, "PBEsol": -6.501, "RPBE": -4.947}, {"member": "Rh", "note": "Its own record lists a doubt.", "r²SCAN+rVV10": -5.241, "PBEsol": -5.953, "RPBE": -4.398}, {"member": "Pd", "note": "Its own record lists a doubt.", "r²SCAN+rVV10": -4.439, "PBEsol": -4.43, "RPBE": -3.156}, {"member": "Ag", "note": "Its own record lists a doubt.", "r²SCAN+rVV10": -3.65, "PBEsol": -3.506, "RPBE": -2.491}, {"member": "In", "note": "Its own record lists a doubt.", "r²SCAN+rVV10": -4.966, "PBEsol": -4.83, "RPBE": -3.785}, {"member": "Sn", "note": "Its own record lists a doubt.", "r²SCAN+rVV10": -6.127, "PBEsol": -6.128, "RPBE": -5.014}, {"member": "Sb", "note": "Its own record lists a doubt.", "r²SCAN+rVV10": -5.716, "PBEsol": -5.895, "RPBE": -4.709}, {"member": "Hf", "note": "Its own record lists a doubt, and the adatom is only metastable on the surface.", "r²SCAN+rVV10": -10.116, "PBEsol": -10.237, "RPBE": -8.822}, {"member": "Ta", "note": "Its own record lists a doubt, and the adatom is only metastable on the surface.", "r²SCAN+rVV10": -10.097, "PBEsol": -10.508, "RPBE": -8.963}, {"member": "W", "note": "Its own record lists a doubt, and the adatom is only metastable on the surface.", "r²SCAN+rVV10": -8.055, "PBEsol": -8.793, "RPBE": -7.312}, {"member": "Ir", "note": "Its own record lists a doubt, and the adatom is only metastable on the surface.", "r²SCAN+rVV10": -6.286, "PBEsol": -6.992, "RPBE": -5.299}, {"member": "Pt", "note": "Its own record lists a doubt.", "r²SCAN+rVV10": -5.746, "PBEsol": -6.018, "RPBE": -4.551}, {"member": "Au", "note": "Its own record lists a doubt.", "r²SCAN+rVV10": -4.002, "PBEsol": -3.916, "RPBE": -2.72}, {"member": "Bi", "note": "Its own record lists a doubt.", "r²SCAN+rVV10": -5.288, "PBEsol": -5.531, "RPBE": -4.36}], "agreement": {"margin": 0.02, "all methods": {"on_each_member's_sign": {"agree": 26, "disagree": 0}, "on_each_pair's_order": {"agree": 305, "disagree": 16, "too_close_to_tell": 4}}, "PBEsol against r²SCAN+rVV10": {"on_each_member's_sign": {"agree": 26, "disagree": 0}, "on_each_pair's_order": {"agree": 311, "disagree": 9, "too_close_to_tell": 5}, "mean_difference": -0.287, "mean_absolute_difference_as_percent_of_the_mean_size": 5.7, "mean_absolute_difference_in_changes_between_members_as_percent_of_their_mean_size": 19.4}, "RPBE against r²SCAN+rVV10": {"on_each_member's_sign": {"agree": 26, "disagree": 0}, "on_each_pair's_order": {"agree": 311, "disagree": 9, "too_close_to_tell": 5}, "mean_difference": 0.971, "mean_absolute_difference_as_percent_of_the_mean_size": 15.9, "mean_absolute_difference_in_changes_between_members_as_percent_of_their_mean_size": 12.1}}}]}